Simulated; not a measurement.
{"material": "amorphous Si₉₀H₁₀ at 2.199 g/cm³", "family": "covalent amorphous films", "design": {"base": "Si", "second": "H", "second_percent": 10, "third": null, "third_percent": 0, "fourth": null, "fourth_percent": 0, "packing": 96}, "nominal_atomic_percent": {"H": 10.0, "Si": 90.0}, "method": "One cell of this glass, which learned potentials quenched from the melt and DFT then relaxed. One cell's values scatter about the glass's. Springs hindered gas molecules from forming while it was hot, and where there is Si they also hinder any O from bonding to C or H. The density is an input. So fast a quench leaves far more dangling bonds than a real film has, and the composition may really crystallise or unmix. VASP then calculated the cells in r²SCAN+rVV10 at one k-point, without spin. A cell counts as relaxed if no force is over 0.15 eV/Å. A learned potential proposes how the ions follow a strain or a field, and directions in which it slides are pinned. That can leave one cell's modulus a fifth too high. The moduli are Voigt's averages, an upper bound. Neighbours are counted within 0.4 Å of the sum of their covalent radii but not across four-membered rings, and their means are over the atoms other than hydrogen. The mean bond length averages each kind of bond's median, and leaves out bonds to hydrogen. The formation energy is from the elements' crystals and molecules, whose runs had their own cutoff and k-meshes, with no correction. The electrons' responses are plain r²SCAN's. The spectrum is of independent electrons on a finer mesh, with the empty bands raised by HSE06's shift. The index is at 633 nm, from ε∞ in a finite field, with that spectrum's dispersion. A defect's absorption can pull a cell's index below √ε∞.", "check_against_measurements": {"summary": "Against measurements on deposited films, at their measured densities, this method's mean error, and its root-mean-square error in a change, were: Young's modulus 15% high and 31% (9 cases, and 4 with no value); index 31% high and 76% (10 cases, and 7 with no value); dielectric constant κ 4% low and 23% (13 cases, and 1 with no value). Over amorphous materials of all sorts, they were 1% high and 2% for 50 bond lengths, and 1% high and 13% for 53 coordination numbers. The index did no better than predicting no change. No formation energy or thermal conductivity was compared.", "properties": {"Young's modulus": {"bar": "missed, with an error in a change of 31%, against a bar of 22% and 143% for predicting no change", "least_change_taken_as_resolved": "37%"}, "dielectric constant κ": {"bar": "missed, with an error in a change of 23%, against a bar of 15% and 40% for predicting no change", "least_change_taken_as_resolved": "27%"}, "mean bond length": {"bar": "missed, with an error in a change of 2.7% among films, against a bar of 2% and 22% for predicting no change", "least_change_taken_as_resolved": "4%"}, "mean coordination number": {"bar": "missed, with an error in a change of 13% (15% among films), against a bar of 10% and 69% for predicting no change", "least_change_taken_as_resolved": "17%"}}, "failed": {"refractive index": "an error in a change of 76%, against a bar of 3.5% and 18% for predicting no change"}}, "atoms_in_the_cell": {"H": 12, "Si": 99}, "density_g_per_cm3": 2.199, "youngs_modulus_gpa": 98.323, "mean_coordination": 3.98, "mean_bond_length_angstrom": 2.366, "formation_energy_ev_per_atom": 0.28, "pressure_gpa": -0.466, "bulk_modulus_gpa": 61.034, "shear_modulus_gpa": 39.92, "failures": [], "structure_from_the_learned_potential": {"cubic_cell_side_angstrom": 12.823, "positions_angstrom": {"H": [[6.766, 3.938, 0.587], [8.035, 4.956, 2.541], [5.476, 6.001, 5.964], [7.873, 2.2, 8.901], [6.166, 3.783, 7.006], [6.892, 1.81, 4.194], [8.691, 4.851, 12.655], [6.775, 4.27, 4.491], [8.338, 5.345, 9.216], [9.691, 6.401, 1.67], [6.656, 6.224, 7.755], [4.314, 4.563, 11.557]], "Si": [[11.893, 4.095, 6.222], [4.202, 2.649, 4.789], [8.3, 11.18, 1.215], [11.861, 6.421, 6.952], [1.786, 11.572, 9.899], [12.685, 1.201, 2.569], [6.603, 1.087, 11.262], [0.808, 7.405, 5.71], [1.433, 7.454, 1.512], [1.442, 2.232, 8.531], [11.862, 5.096, 0.393], [4.451, 1.766, 10.538], [10.914, 8.519, 3.833], [6.863, 9.025, 10.956], [7.713, 9.192, 5.07], [5.556, 11.935, 3.72], [3.656, 0.373, 4.333], [9.512, 6.328, 6.451], [10.816, 3.982, 4.176], [9.111, 10.839, 5.935], [2.019, 0.066, 2.717], [12.41, 7.358, 12.818], [11.244, 9.78, 5.795], [8.029, 6.461, 8.274], [11.146, 4.394, 9.484], [9.127, 2.268, 1.672], [2.272, 5.609, 6.251], [7.129, 0.463, 4.803], [1.944, 9.691, 5.953], [5.753, 1.124, 0.621], [5.717, 3.956, 3.477], [0.639, 3.716, 12.056], [10.526, 8.847, 9.559], [8.99, 7.38, 4.442], [11.863, 12.315, 8.022], [11.902, 0.223, 0.546], [0.336, 0.534, 9.67], [7.954, 0.762, 8.459], [6.818, 2.903, 1.663], [9.2, 4.109, 5.88], [4.533, 6.002, 3.091], [2.588, 12.56, 0.466], [6.001, 11.803, 1.475], [10.341, 3.127, 7.654], [8.318, 9.24, 12.792], [0.512, 0.034, 6.231], [4.134, 10.76, 0.392], [3.07, 5.729, 1.227], [5.097, 9.702, 7.663], [11.042, 10.528, 11.111], [5.149, 8.199, 2.455], [0.073, 7.191, 3.469], [2.094, 3.587, 4.931], [9.842, 3.953, 0.147], [4.519, 11.977, 7.676], [11.954, 9.917, 8.024], [12.38, 1.662, 11.592], [3.647, 3.04, 8.712], [2.322, 3.539, 0.856], [11.716, 6.787, 9.312], [0.539, 10.068, 11.24], [2.506, 5.177, 8.637], [6.386, 6.857, 11.816], [10.027, 0.8, 7.343], [4.214, 6.008, 11.952], [6.978, 7.674, 1.073], [5.142, 2.699, 6.935], [10.497, 1.809, 3.516], [3.593, 1.774, 12.74], [0.039, 11.111, 4.705], [1.572, 9.868, 8.289], [1.367, 10.665, 2.729], [0.673, 4.112, 9.687], [3.039, 9.18, 1.794], [9.511, 0.26, 0.484], [4.126, 8.836, 5.751], [8.25, 8.589, 9.121], [4.203, 6.522, 5.385], [3.618, 8.968, 9.4], [6.198, 0.626, 6.959], [10.712, 9.162, 0.17], [11.131, 12.122, 3.465], [4.792, 10.308, 10.977], [4.039, 12.308, 9.95], [10.403, 2.8, 11.068], [8.925, 1.008, 11.172], [8.4, 6.393, 2.419], [2.715, 12.084, 6.197], [1.023, 3.332, 2.822], [9.465, 0.244, 5.078], [0.613, 11.238, 0.491], [7.753, 12.072, 10.211], [2.876, 6.902, 10.213], [0.7, 2.376, 6.32], [10.246, 10.237, 2.293], [5.622, 9.653, 4.202], [0.661, 7.667, 10.743], [7.466, 9.77, 7.333], [12.26, 5.051, 2.7]]}}, "structure_relaxed_by_dft": {"cubic_cell_side_angstrom": 12.823, "positions_angstrom": {"H": [[6.763, 3.913, 0.56], [8.056, 4.949, 2.594], [5.482, 5.83, 5.986], [7.839, 2.27, 8.855], [6.197, 3.768, 7.003], [6.876, 1.799, 4.116], [8.676, 4.825, 12.634], [6.788, 4.245, 4.482], [8.371, 5.32, 9.151], [9.691, 6.398, 1.666], [6.664, 6.243, 7.717], [4.284, 4.497, 11.639]], "Si": [[11.958, 4.215, 6.24], [4.193, 2.658, 4.782], [8.254, 11.169, 1.22], [11.875, 6.52, 6.974], [1.794, 11.55, 9.897], [12.712, 1.216, 2.512], [6.57, 1.078, 11.212], [0.824, 7.432, 5.67], [1.415, 7.445, 1.497], [1.438, 2.251, 8.558], [11.83, 5.085, 0.373], [4.432, 1.794, 10.52], [10.927, 8.557, 3.83], [6.8, 9.022, 10.972], [7.743, 9.253, 5.06], [5.539, 11.925, 3.727], [3.644, 0.38, 4.345], [9.547, 6.421, 6.459], [10.888, 3.946, 4.2], [9.173, 10.855, 5.883], [2.022, 0.073, 2.719], [12.379, 7.352, 12.813], [11.329, 9.817, 5.787], [8.03, 6.479, 8.271], [11.151, 4.388, 9.529], [9.112, 2.24, 1.652], [2.269, 5.625, 6.271], [7.109, 0.476, 4.778], [2.079, 9.592, 6.058], [5.747, 1.092, 0.582], [5.724, 3.944, 3.464], [0.623, 3.702, 12.076], [10.513, 8.862, 9.586], [8.981, 7.419, 4.424], [11.869, 12.312, 8.049], [11.885, 0.188, 0.526], [0.358, 0.525, 9.68], [7.917, 0.813, 8.446], [6.804, 2.873, 1.642], [9.351, 4.169, 5.918], [4.552, 6.0, 3.105], [2.547, 12.583, 0.471], [5.959, 11.789, 1.48], [10.443, 3.114, 7.665], [8.297, 9.244, 12.772], [0.495, 0.049, 6.256], [4.084, 10.782, 0.399], [3.059, 5.731, 1.27], [5.155, 9.684, 7.708], [11.05, 10.576, 11.104], [5.154, 8.202, 2.452], [0.059, 7.206, 3.446], [2.082, 3.597, 4.943], [9.822, 3.918, 0.117], [4.509, 11.958, 7.65], [11.963, 9.909, 8.052], [12.384, 1.641, 11.603], [3.635, 3.065, 8.69], [2.323, 3.542, 0.858], [11.72, 6.803, 9.34], [0.532, 10.064, 11.247], [2.494, 5.202, 8.66], [6.396, 6.79, 11.764], [10.021, 0.787, 7.375], [4.229, 5.962, 11.983], [6.964, 7.656, 1.04], [5.14, 2.711, 6.919], [10.529, 1.801, 3.481], [3.585, 1.772, 12.733], [12.772, 11.272, 4.641], [1.578, 9.784, 8.354], [1.353, 10.671, 2.771], [0.676, 4.119, 9.72], [3.022, 9.181, 1.812], [9.507, 0.223, 0.468], [4.237, 8.751, 5.81], [8.231, 8.61, 9.162], [4.25, 6.453, 5.419], [3.635, 8.96, 9.451], [6.185, 0.632, 6.929], [10.708, 9.174, 0.137], [11.028, 12.151, 3.406], [4.772, 10.343, 11.001], [4.035, 12.328, 9.926], [10.381, 2.731, 11.047], [8.901, 0.921, 11.14], [8.391, 6.392, 2.41], [2.679, 12.029, 6.167], [1.018, 3.368, 2.828], [9.448, 0.289, 5.09], [0.601, 11.212, 0.509], [7.647, 12.053, 10.134], [2.903, 6.896, 10.263], [0.695, 2.386, 6.351], [10.206, 10.224, 2.258], [5.624, 9.651, 4.214], [0.684, 7.683, 10.765], [7.522, 9.851, 7.379], [12.234, 5.065, 2.676]]}}, "run_times": ["melt and quenches on learned NEPs in LAMMPS, and an anneal on PET-MAD-S 1.6, 6 runs (105 to 111 atoms): 3,430 to 6,322 s each on 4 vCPUs (AMD EPYC).", "r²SCAN+rVV10 relaxation in VASP, 6 runs (105 to 111 atoms): 149 to 745 s each on 16 vCPUs (AMD EPYC, Intel Xeon).", "r²SCAN response to a field in VASP, 3 runs (105 to 111 atoms): 895 to 1,161 s each on 16 vCPUs (AMD EPYC, Intel Xeon).", "r²SCAN+rVV10 force constants in VASP, 3 runs (105 to 111 atoms): 380 to 665 s each on 16 vCPUs (AMD EPYC).", "r²SCAN+rVV10 elastic constants in VASP, 6 runs (105 to 111 atoms): 423 to 688 s each on 16 vCPUs (AMD EPYC, Intel Xeon).", "HSE06 levels in VASP, 4 runs (105 to 111 atoms): 68 to 520 s each on 16 vCPUs (AMD EPYC, Intel Xeon).", "r²SCAN optical spectrum in VASP, 4 runs (105 to 111 atoms): 216 to 339 s each on 16 vCPUs (AMD EPYC, Intel Xeon).", "r²SCAN response to a field in VASP, with no result: 63 s on 16 vCPUs (AMD EPYC)."]}